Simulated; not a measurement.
{"material": "amorphous Sn₆₇Zn₃₃ oxide", "family": "amorphous oxide semiconductors", "design": {"base": "Sn", "second": "Zn", "second_percent": 33, "third": null, "third_percent": 0, "fourth": null, "fourth_percent": 0}, "nominal_atomic_percent": {"O": 62.55, "Sn": 25.09, "Zn": 12.36}, "method": "One cell of this glass, which learned potentials quenched from the melt and DFT then relaxed. One cell's values scatter about the glass's. Springs kept the hot anions from pairing. So fast a quench leaves more disorder than a real glass has, and the composition may really crystallise or unmix. VASP then calculated the cells in r²SCAN+rVV10 at one k-point, without spin. A cell counts as relaxed if no force is over 0.15 eV/Å. A learned potential proposes how the ions follow a strain or a field, and directions in which it slides are pinned. That can leave one cell's modulus a fifth too high. The moduli are Voigt's averages, an upper bound. Neighbours are counted within 1.32 times the cation's usual distance to its three nearest anions, and their means are over the cations. The mean bond length averages each kind of bond's median. The formation energy is from the elements' crystals and molecules, whose runs had their own cutoff and k-meshes, with no correction. The electrons' responses are plain r²SCAN's. ε∞ is from our DFT code, by perturbation theory on a 3×3×3 mesh, with the cells as VASP had relaxed them. The ions' part of κ is VASP's, with Born charges from a finite field at one k-point. The spectrum is VASP's, of independent electrons on a 3×3×3 mesh, with the empty bands raised by HSE06's shift. Tauc's line is fitted where α is 30,000 to 200,000 per cm, and no gap is given where it ends well below the cells' lowest transitions. The index is at 633 nm, from our DFT code's ε∞, with that spectrum's dispersion.", "check_against_measurements": {"summary": "Against measurements on dense films and bulk glasses of oxides and oxynitrides, this method's mean error, and its root-mean-square error in a change, were: density 1% low and 5% (45 cases); Young's modulus 18% low and 21% (29 cases); index 1% high and 3% (34 cases); dielectric constant κ 3% low and 37% (76 cases); Tauc gap 13% low and 23% (31 cases, and 1 with no value). Over amorphous materials of all sorts, they were 1% high and 2% for 50 bond lengths, and 1% high and 13% for 53 coordination numbers. No formation energy or thermal conductivity was compared. Those cases had ε∞ from VASP's finite field at one k-point, so the index and κ with our DFT code's ε∞ haven't been compared with measurements.", "properties": {"density": {"bar": "met", "least_change_taken_as_resolved": "12%"}, "Young's modulus": {"bar": "missed, with an error in a change of 21% (23% among films), against a bar of 11% and 64% for predicting no change", "least_change_taken_as_resolved": "26%"}, "refractive index": {"bar": "missed, with an error in a change of 4.1% among films, against a bar of 3.5% and 19% for predicting no change", "least_change_taken_as_resolved": "7%"}, "dielectric constant κ": {"bar": "missed, with an error in a change of 37% (45% among films), against a bar of 15% and 90% for predicting no change", "least_change_taken_as_resolved": "57%"}, "mean bond length": {"bar": "missed, with an error in a change of 2.7% among films, against a bar of 2% and 22% for predicting no change", "least_change_taken_as_resolved": "4%"}, "mean coordination number": {"bar": "missed, with an error in a change of 13% (15% among films), against a bar of 10% and 69% for predicting no change", "least_change_taken_as_resolved": "17%"}}}, "atoms_in_the_cell": {"O": 62, "Sn": 25, "Zn": 12}, "density_g_per_cm3": 6.212, "youngs_modulus_gpa": 99.84, "mean_coordination": 5.216, "mean_bond_length_angstrom": 2.03, "formation_energy_ev_per_atom": -1.671, "static_dielectric_constant": 13.462, "refractive_index": 2.144, "bulk_modulus_gpa": 104.745, "shear_modulus_gpa": 37.222, "electronic_dielectric_constant": 4.327, "hse06_gap_between_levels_at_gamma_ev": 1.795, "failures": [], "structure_from_the_learned_potential": {"cubic_cell_side_angstrom": 10.839, "positions_angstrom": {"O": [[0.375, 3.723, 7.1], [6.54, 9.488, 2.851], [4.657, 10.081, 5.008], [1.083, 9.937, 4.508], [8.923, 2.471, 3.761], [6.576, 0.375, 6.872], [6.373, 3.03, 8.56], [7.928, 7.605, 1.932], [4.399, 9.988, 8.298], [10.673, 0.659, 6.833], [1.538, 10.623, 1.33], [6.151, 5.484, 7.163], [5.661, 4.092, 4.216], [4.681, 2.491, 6.486], [6.598, 1.384, 3.959], [9.206, 10.751, 1.621], [10.045, 7.929, 3.678], [4.961, 6.954, 4.376], [0.885, 1.475, 3.405], [4.295, 7.255, 9.141], [8.077, 4.907, 2.633], [9.502, 8.256, 9.438], [1.238, 6.349, 6.11], [4.23, 0.031, 1.64], [1.408, 7.052, 9.046], [6.773, 6.825, 10.188], [10.091, 2.341, 0.697], [2.907, 9.499, 10.23], [0.003, 10.592, 9.724], [7.504, 7.059, 4.495], [8.498, 10.496, 8.688], [9.5, 5.074, 5.402], [3.057, 4.938, 3.552], [9.772, 8.423, 6.512], [1.298, 9.139, 7.298], [4.543, 1.634, 10.148], [2.933, 4.398, 8.438], [3.791, 1.627, 3.716], [1.828, 2.888, 5.221], [9.48, 2.243, 9.031], [5.828, 5.831, 1.642], [8.311, 2.503, 6.505], [1.835, 1.94, 9.486], [7.79, 4.048, 10.775], [3.797, 4.913, 6.086], [4.809, 4.413, 10.136], [3.077, 5.444, 0.868], [3.686, 7.768, 6.688], [9.754, 5.759, 0.485], [5.821, 2.989, 1.713], [7.346, 1.251, 10.264], [2.854, 2.947, 1.345], [2.666, 0.688, 6.738], [4.323, 7.957, 1.466], [8.529, 10.109, 4.675], [9.703, 5.194, 8.586], [6.358, 9.497, 10.583], [2.017, 7.474, 3.847], [0.178, 5.167, 3.224], [6.964, 8.298, 7.448], [1.133, 7.543, 1.164], [0.921, 4.474, 10.058]], "Sn": [[7.65, 1.516, 8.081], [8.66, 9.314, 2.87], [7.152, 3.166, 3.226], [1.274, 0.857, 5.374], [9.297, 0.73, 10.562], [2.825, 8.46, 8.399], [7.539, 8.565, 9.301], [3.175, 6.554, 5.184], [7.797, 5.869, 0.804], [9.804, 3.962, 10.245], [2.715, 3.56, 10.283], [9.218, 6.085, 3.778], [10.311, 9.699, 7.988], [4.69, 6.482, 0.033], [2.487, 1.222, 2.228], [3.748, 3.311, 4.877], [4.719, 10.507, 10.312], [0.969, 5.352, 8.085], [4.6, 0.353, 6.666], [6.137, 2.853, 10.574], [0.564, 8.25, 5.32], [5.913, 7.593, 2.786], [4.838, 4.108, 7.758], [1.707, 6.057, 2.332], [5.257, 0.12, 3.382]], "Zn": [[0.534, 2.041, 8.066], [1.723, 0.27, 10.302], [10.08, 1.683, 2.507], [6.261, 5.678, 5.25], [2.503, 8.903, 1.321], [8.209, 1.12, 5.145], [9.139, 4.141, 7.042], [4.342, 4.287, 2.13], [5.398, 7.251, 7.467], [7.937, 8.612, 5.826], [0.456, 4.249, 5.082], [10.814, 7.206, 10.462]]}}, "structure_relaxed_by_dft": {"cubic_cell_side_angstrom": 10.824, "positions_angstrom": {"O": [[0.374, 3.716, 7.09], [6.533, 9.478, 2.874], [4.601, 10.073, 4.992], [1.149, 9.918, 4.517], [8.931, 2.493, 3.762], [6.556, 0.373, 6.844], [6.353, 3.008, 8.545], [7.921, 7.611, 1.905], [4.402, 9.987, 8.301], [10.628, 0.655, 6.811], [1.526, 10.601, 1.344], [6.165, 5.47, 7.162], [5.665, 4.084, 4.222], [4.665, 2.483, 6.476], [6.621, 1.364, 3.925], [9.186, 10.735, 1.612], [10.044, 7.922, 3.666], [4.957, 6.947, 4.371], [0.871, 1.456, 3.406], [4.287, 7.233, 9.121], [8.059, 4.91, 2.635], [9.484, 8.246, 9.434], [1.238, 6.346, 6.089], [4.23, 0.033, 1.63], [1.411, 7.04, 9.032], [6.765, 6.81, 10.168], [10.073, 2.338, 0.692], [2.907, 9.478, 10.228], [10.817, 10.58, 9.714], [7.5, 7.062, 4.475], [8.472, 10.479, 8.65], [9.482, 5.082, 5.403], [3.062, 4.929, 3.547], [9.765, 8.402, 6.5], [1.294, 9.13, 7.309], [4.522, 1.648, 10.144], [2.933, 4.385, 8.427], [3.796, 1.64, 3.703], [1.83, 2.886, 5.208], [9.449, 2.243, 9.015], [5.823, 5.822, 1.64], [8.279, 2.516, 6.485], [1.828, 1.924, 9.476], [7.781, 4.043, 10.76], [3.796, 4.916, 6.087], [4.81, 4.41, 10.129], [3.073, 5.436, 0.861], [3.679, 7.775, 6.673], [9.746, 5.748, 0.495], [5.823, 2.982, 1.713], [7.315, 1.23, 10.264], [2.825, 2.951, 1.354], [2.643, 0.686, 6.751], [4.318, 7.944, 1.468], [8.558, 10.098, 4.668], [9.693, 5.201, 8.58], [6.343, 9.47, 10.583], [2.024, 7.464, 3.819], [0.18, 5.155, 3.217], [6.954, 8.287, 7.435], [1.126, 7.533, 1.164], [0.925, 4.453, 10.051]], "Sn": [[7.633, 1.51, 8.053], [8.649, 9.299, 2.866], [7.148, 3.164, 3.229], [1.261, 0.865, 5.374], [9.271, 0.732, 10.541], [2.826, 8.454, 8.393], [7.521, 8.549, 9.289], [3.174, 6.552, 5.172], [7.789, 5.863, 0.804], [9.792, 3.96, 10.23], [2.719, 3.537, 10.266], [9.217, 6.078, 3.769], [10.291, 9.68, 7.979], [4.68, 6.47, 0.033], [2.477, 1.222, 2.231], [3.741, 3.32, 4.868], [4.713, 10.503, 10.313], [0.97, 5.342, 8.073], [4.578, 0.352, 6.66], [6.134, 2.85, 10.561], [0.575, 8.241, 5.312], [5.906, 7.583, 2.781], [4.836, 4.105, 7.742], [1.707, 6.041, 2.32], [5.245, 0.125, 3.38]], "Zn": [[0.531, 2.033, 8.053], [1.717, 0.258, 10.295], [10.056, 1.668, 2.5], [6.278, 5.676, 5.248], [2.497, 8.887, 1.341], [8.231, 1.118, 5.133], [9.109, 4.149, 7.039], [4.347, 4.282, 2.129], [5.39, 7.238, 7.447], [7.925, 8.6, 5.817], [0.442, 4.229, 5.068], [10.804, 7.193, 10.448]]}}, "run_times": ["melt and quench on the learned potential PET-MAD-S 1.6, 6 runs (99 to 101 atoms): 2,217 to 5,783 s each on 16 vCPUs (AMD EPYC, Intel Xeon).", "r²SCAN response to a field in our DFT code, 4 runs (99 to 101 atoms): 28 to 35 s each on one H100."]}